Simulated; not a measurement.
{"formula": "SrCu2Sn2", "space_group": "I4/mmm", "property": "electric field gradients and quadrupole couplings", "method": {"name": "r²SCAN", "program": "dft", "known_error": "In our tests on 74 crystals, 83 quadrupole couplings of various elements lay typically 10% from the measured ones, and within 25% four times in five, though small ones can be far off."}, "notes": ["The gradients are for atoms at rest. Vzz is the tensor's principal value of largest size. A coupling is the size of eQVzz/h, for the isotope's tabulated quadrupole moment Q (Stone, IAEA, INDC(NDS)-0833, 2021).", "Spin–orbit coupling is left out, which can move the gradients at and beside Sn. In our tests it moved some heavy elements' by next to nothing, and Bi's in Bi₂Se₃ by over half."], "caution": "Some of these results are doubtful; see the notes after them.", "values": {"sites": {"Sr": {"Vzz_1e21_V_per_m2": 0.48, "asymmetry": 0.0, "isotope": "87Sr", "quadrupole_coupling_size_MHz": 3.51, "highest_NQR_line_MHz": 0.585}, "Cu": {"Vzz_1e21_V_per_m2": -0.66, "asymmetry": 0.0, "Vzz_axis": "along c", "isotope": "63Cu", "quadrupole_coupling_size_MHz": 3.51, "highest_NQR_line_MHz": 1.76}, "Sn": {"Vzz_1e21_V_per_m2": 11.4, "asymmetry": 0.0}}}, "structure": {"cell": {"a": 4.523, "c": 10.979}, "sites": [["Sr", "2a", 0, 0, 0], ["Cu", "4d", 0, 0.5, 0.25], ["Sn", "4e", 0, 0, 0.3674]], "relaxed_in": "r²SCAN", "starting_structure": "a calculated one from the Open Quantum Materials Database"}, "ground_state": {"method": "r²SCAN", "program": "dft", "energy_above_hull_meV_per_atom": 25, "magnetic_order": "none"}, "notes_on_the_results": {"notes": ["By Löwdin's projections, Cu's d orbitals hold 9.75 electrons, and dxy + dx²−y² − (dxz + dyz)/2 − dz² is 0.00, with z along the axis of Vzz. These counts move charge from anions to cations, so they compare only between sites with like neighbours, and to about 0.03 electron. A positive imbalance makes Vzz more positive, but uneven p orbitals, which aren't counted, often outweigh it.", "At Sr and Sn, a coarser mesh of k-points may change the gradient by up to a quarter, or by 0.04 × 10²¹ V/m² where it is small.", "The remaining notes are on the crystal's structure and ground state.", "The crystal lies 25 meV per atom above another structure of this formula, one from the Materials Project in space group C2/m."]}, "run_times": {"this_property": ["r²SCAN single point with electric field gradients (5 atoms, 3,888 k-points): 15 s on 16 vCPUs (Intel Xeon).", "r²SCAN single point with electric field gradients (5 atoms, 1,600 k-points): 38 s on 4 vCPUs (Intel Xeon).", "r²SCAN single point (5 atoms, 864 k-points): 26 s on 4 vCPUs (Intel Xeon).", "Together these used 8.3 vCPU-minutes."]}}